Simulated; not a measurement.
{"formula": "V2B", "space_group": "I4/mcm", "property": "Bader charges", "method": {"name": "r²SCAN, with Bader's analysis of the density", "program": "our DFT code", "known_error": "In our tests on over 100 crystals, our DFT code's and VASP's mean charges of an element differed by 0.01 e in the median, and by about 0.3 e at most, in perchlorates, where our DFT code's match a calculation with all the electrons."}, "notes": ["A Bader charge is not an oxidation state: in a salt it's usually smaller, and in an alloy it also counts how the atoms share the space.", "Our own script averages the atoms' charges, and gives any maximum of the density on a bond between two like atoms of a non-metal or metalloid to those atoms.", "Electrons between the atoms, as in an electride, count as an atom's unless the density has a maximum there."], "structure": {"cell": {"a": 5.326, "c": 4.401}, "sites": [["V", "8h", 0.1646, 0.6646, 0], ["B", "4a", 0, 0, 0.25]], "relaxed_in": "r²SCAN", "starting_structure": "a calculated one from the Alexandria database"}, "values": {"mean_charges_e": {"V": 0.71, "B": -1.43}, "mean_basin_volumes_Å3": {"V": 10.3, "B": 10.6}}, "ground_state": {"method": "r²SCAN", "program": "our DFT code", "energy_above_hull_meV_per_atom": 55, "magnetic_order": "none"}, "run_times": {"this_property": ["Our DFT code, r²SCAN single point with Bader charges (6 atoms, 1,372 k-points): 13 s on 4 vCPUs (AMD EPYC)."]}}